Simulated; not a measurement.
{"series": "Capture at the levels of F_O–Li_Ga in β-Ga₂O₃", "what_changes": "the charge", "about": "These values are gathered from the members' own records, and the series may have further members that aren't given here. A pair of members is compared in the methods that have both. The methods disagree on it if two put it in opposite orders, each by more than any stated margin, and it's otherwise too close to tell if one is within that margin. Signs are counted likewise. A percentage is null where the mean size is within the margin. Agreement between methods doesn't show that they're right.", "quantities": [{"quantity": "the level above the valence band, in eV", "methods_and_checks": ["DFT, in supercells of 120 to 224 sites, with the screened hybrid HSE06, r²SCAN with 1/ε∞ of exact exchange (DD-r²SCAN), the middle-range hybrid HISS and plain r²SCAN. Each has its own band edges and its own curves, along the line between the two charges' minima. A small v is a vacancy. HSE06's levels passed their lab check, missing 55 measured ones, mostly in Si, Ge and GaN, by 0.13 eV on average (10% of the gap), while HISS's and r²SCAN's failed it. HSE06's differences within a host missed by 0.14 eV, nearly their own mean size, its only three in oxides were about 0.4 eV too shallow, and no gate oxide or silicon nitride was checked."], "members": [{"member": "(+1/0)", "note": "It lies on site 1 of Ga's 2 kinds (4 O at a mean 1.84 Å in the crystal) and site 1 of O's 3 kinds (3 Ga at a mean 1.91 Å in the crystal). Its own record has further notes.", "HSE06": 1.06, "DD-r²SCAN": 1.86, "HISS": 1.67, "r²SCAN": 0.32}, {"member": "(0/-1)", "note": "It lies on site 1 of Ga's 2 kinds (4 O at a mean 1.84 Å in the crystal) and site 1 of O's 3 kinds (3 Ga at a mean 1.91 Å in the crystal). Its own record has further notes.", "HSE06": 1.34, "DD-r²SCAN": 2.15, "HISS": 1.97, "r²SCAN": 0.6}], "agreement": {"margin": 0.03, "all methods": {"on_each_member's_sign": {"agree": 2, "disagree": 0}, "on_each_pair's_order": {"disagree": 0}}, "DD-r²SCAN against HSE06": {"on_each_member's_sign": {"agree": 2, "disagree": 0}, "on_each_pair's_order": {"disagree": 0}, "mean_difference": 0.805, "mean_absolute_difference_as_percent_of_the_mean_size": 67.1, "mean_absolute_difference_in_changes_between_members_as_percent_of_their_mean_size": 3.6}, "HISS against HSE06": {"on_each_member's_sign": {"agree": 2, "disagree": 0}, "on_each_pair's_order": {"disagree": 0}, "mean_difference": 0.62, "mean_absolute_difference_as_percent_of_the_mean_size": 51.7, "mean_absolute_difference_in_changes_between_members_as_percent_of_their_mean_size": 7.1}, "r²SCAN against HSE06": {"on_each_member's_sign": {"agree": 2, "disagree": 0}, "on_each_pair's_order": {"disagree": 0}, "mean_difference": -0.74, "mean_absolute_difference_as_percent_of_the_mean_size": 61.7, "mean_absolute_difference_in_changes_between_members_as_percent_of_their_mean_size": 0.0}}}, {"quantity": "the mean of the two charges' relaxation energies, in eV", "methods_and_checks": ["DFT, in supercells of 120 to 224 sites, with the screened hybrid HSE06, r²SCAN with 1/ε∞ of exact exchange (DD-r²SCAN), the middle-range hybrid HISS and plain r²SCAN. Each has its own band edges and its own curves, along the line between the two charges' minima. A small v is a vacancy. These missed their lab check: 20 in HSE06, mostly in GaN, were too large by 0.17 eV on average (53% of their mean), as an offset and not a factor, though changes within a host were good to 28%."], "members": [{"member": "(+1/0)", "note": "It lies on site 1 of Ga's 2 kinds (4 O at a mean 1.84 Å in the crystal) and site 1 of O's 3 kinds (3 Ga at a mean 1.91 Å in the crystal). Its own record has further notes. r²SCAN's rests on an extended curve.", "HSE06": 1.2, "DD-r²SCAN": 1.4, "HISS": 1.46, "r²SCAN": 0.79}, {"member": "(0/-1)", "note": "It lies on site 1 of Ga's 2 kinds (4 O at a mean 1.84 Å in the crystal) and site 1 of O's 3 kinds (3 Ga at a mean 1.91 Å in the crystal). Its own record has further notes. r²SCAN's rests on an extended curve.", "HSE06": 1.22, "DD-r²SCAN": 1.39, "HISS": 1.45, "r²SCAN": 0.94}], "agreement": {"margin": 0.03, "all methods": {"on_each_member's_sign": {"agree": 2, "disagree": 0}, "on_each_pair's_order": {"agree": 0, "disagree": 0}}, "DD-r²SCAN against HSE06": {"on_each_member's_sign": {"agree": 2, "disagree": 0}, "on_each_pair's_order": {"agree": 0, "disagree": 0}, "mean_difference": 0.185, "mean_absolute_difference_as_percent_of_the_mean_size": 15.3, "mean_absolute_difference_in_changes_between_members_as_percent_of_their_mean_size": null}, "HISS against HSE06": {"on_each_member's_sign": {"agree": 2, "disagree": 0}, "on_each_pair's_order": {"agree": 0, "disagree": 0}, "mean_difference": 0.245, "mean_absolute_difference_as_percent_of_the_mean_size": 20.2, "mean_absolute_difference_in_changes_between_members_as_percent_of_their_mean_size": null}, "r²SCAN against HSE06": {"on_each_member's_sign": {"agree": 2, "disagree": 0}, "on_each_pair's_order": {"agree": 0, "disagree": 0}, "mean_difference": -0.345, "mean_absolute_difference_as_percent_of_the_mean_size": 28.5, "mean_absolute_difference_in_changes_between_members_as_percent_of_their_mean_size": null}}}, {"quantity": "the classical barrier to capturing an electron, in eV, where the level is in the gap and the curves give one under 2.5", "methods_and_checks": ["DFT, in supercells of 120 to 224 sites, with the screened hybrid HSE06, r²SCAN with 1/ε∞ of exact exchange (DD-r²SCAN), the middle-range hybrid HISS and plain r²SCAN. Each has its own band edges and its own curves, along the line between the two charges' minima. A small v is a vacancy. These missed their lab check: half of 16 in HSE06 were 0.12 to 2.3 eV where the measured activation energy is under 0.09, so a high one doesn't show that the real capture is slow."], "members": [{"member": "(+1/0)", "note": "It lies on site 1 of Ga's 2 kinds (4 O at a mean 1.84 Å in the crystal) and site 1 of O's 3 kinds (3 Ga at a mean 1.91 Å in the crystal). Its own record has further notes. HSE06's, DD-r²SCAN's and HISS's rest on an extended curve."}, {"member": "(0/-1)", "note": "It lies on site 1 of Ga's 2 kinds (4 O at a mean 1.84 Å in the crystal) and site 1 of O's 3 kinds (3 Ga at a mean 1.91 Å in the crystal). Its own record has further notes."}]}, {"quantity": "the classical barrier to capturing a hole, in eV, where the level is in the gap and the curves give one under 2.5", "methods_and_checks": ["DFT, in supercells of 120 to 224 sites, with the screened hybrid HSE06, r²SCAN with 1/ε∞ of exact exchange (DD-r²SCAN), the middle-range hybrid HISS and plain r²SCAN. Each has its own band edges and its own curves, along the line between the two charges' minima. A small v is a vacancy. These missed their lab check: half of 16 in HSE06 were 0.12 to 2.3 eV where the measured activation energy is under 0.09, so a high one doesn't show that the real capture is slow."], "members": [{"member": "(+1/0)", "note": "It lies on site 1 of Ga's 2 kinds (4 O at a mean 1.84 Å in the crystal) and site 1 of O's 3 kinds (3 Ga at a mean 1.91 Å in the crystal). Its own record has further notes. DD-r²SCAN's, HISS's and r²SCAN's rest on an extended curve.", "HSE06": 0.0, "DD-r²SCAN": 0.07, "HISS": 0.02, "r²SCAN": 0.07}, {"member": "(0/-1)", "note": "It lies on site 1 of Ga's 2 kinds (4 O at a mean 1.84 Å in the crystal) and site 1 of O's 3 kinds (3 Ga at a mean 1.91 Å in the crystal). Its own record has further notes. HSE06's, DD-r²SCAN's, HISS's and r²SCAN's rest on an extended curve.", "HSE06": 0.01, "HISS": 0.07, "r²SCAN": 0.01}]}]}